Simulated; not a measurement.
{"formula": "ScSbO4", "space_group": "Cmmm", "property": "phonon spectrum", "method": {"name": "harmonic phonons by finite displacements in r²SCAN", "program": "The DFT code for the forces and phonopy 4.13 for the interpolation, with our own scripts for the force constants and sums", "known_error": "In our tests of r²SCAN on insulators without moments, the highest optical frequency at Γ, without any longitudinal shift, was typically 1.3% from the measured one (91 crystals) and the entropy at 298 K 1.2% (62), with nine in ten within about 6 and 4%, but one soft polar mode was 30% too low."}, "notes": ["The force constants are from frozen waves at 8 distinct wavevectors, on a superlattice that is at least 11 Å across.", "The LO–TO splitting is from Born charges and ε∞ found by perturbation theory with r²SCAN.", "The optical frequencies at Γ are without the shift of the longitudinal modes.", "The sums over the modes are given whether or not the crystal survives to each temperature, and leave out anharmonicity and thermal expansion.", "An instability between the calculated wavevectors could be missed, as could a weak one to a uniform strain.", "The Debye temperature is that of a Debye spectrum with the same mean frequency, and can lie far from the usual one, which rests on the sound waves.", "The dispersion's lines are in the reciprocal axes of the conventional cell, and run from Γ up to the wave that doubles the primitive cell. A point with * is interpolated, which is least sure for the lowest branches, and can make a real mode imaginary. At ζ = 0 the longitudinal modes have their shift for that direction.", "Wavevectors q are in the reciprocal axes of the conventional cell.", "The values leave out spin–orbit coupling.", "The remaining notes are on the crystal's structure and ground state.", "The gap in r²SCAN is typically 20 to 30% too narrow, by our tests."], "structure": {"cell": {"a": 6.598, "b": 6.88, "c": 3.136}, "sites": [["Sc", "2a", 0, 0, 0], ["Sb", "2c", 0.5, 0, 0.5], ["O", "4h", 0.205, 0, 0.5], ["O", "4i", 0, 0.3129, 0]], "relaxed_in": "r²SCAN", "starting_structure": "a calculated one, made by putting other elements into a structure from the Materials Project or the Crystallography Open Database and relaxing it with the learned potential PET-OMat"}, "values": {"has_imaginary_modes": false, "highest_frequency_cm-1": 837, "optical_frequencies_at_gamma_cm-1": [125, 183, 255, 286, 308, 392, 397, 402, 438, 459, 514, 541, 632, 642, 772], "highest_longitudinal_frequency_at_gamma_cm-1": 837, "frequencies_at_zone_boundary_cm-1": {"q = (1, 0, 0)": [85, 96, 107, 175, 219, 230, 277, 329, 377, 411, 443, 453, 462, 496, 564, 645, 714, 792], "q = (1, 0, 1/2)": [107, 141, 234, 236, 249, 252, 286, 290, 337, 426, 485, 492, 501, 503, 547, 655, 689, 708], "q = (1/2, 1/2, 0)": [111, 147, 161, 166, 187, 264, 300, 307, 392, 394, 416, 416, 463, 512, 594, 611, 770, 800], "q = (1/2, 1/2, 1/2)": [128, 176, 189, 195, 248, 277, 290, 297, 354, 444, 467, 495, 505, 540, 604, 656, 681, 685], "q = (0, 0, 1/2)": [149, 186, 217, 219, 271, 284, 288, 312, 328, 394, 467, 500, 527, 573, 580, 659, 670, 699]}, "dispersion_cm-1": {"(ζ, 0, 0)": {"ζ = 0": [0, 0, 0, 125, 183, 255, 308, 366, 392, 402, 409, 438, 459, 514, 541, 632, 772, 837], "ζ = 1/4*": [36, 58, 113, 138, 179, 256, 312, 351, 389, 398, 402, 434, 461, 517, 544, 632, 768, 831], "ζ = 1/2*": [69, 102, 166, 168, 179, 254, 305, 318, 387, 396, 408, 425, 463, 518, 552, 634, 750, 818], "ζ = 3/4*": [90, 112, 139, 169, 198, 245, 284, 325, 379, 414, 423, 436, 463, 508, 560, 639, 726, 802], "ζ = 1": [85, 96, 107, 175, 219, 230, 277, 329, 377, 411, 443, 453, 462, 496, 564, 645, 714, 792]}, "(0, ζ, 0)": {"ζ = 0": [0, 0, 0, 125, 183, 286, 306, 373, 392, 397, 402, 438, 459, 514, 632, 642, 719, 772], "ζ = 1/4*": [46, 50, 91, 139, 181, 287, 293, 369, 375, 395, 423, 439, 463, 509, 625, 642, 723, 778], "ζ = 1/2*": [75, 84, 154, 171, 178, 249, 286, 353, 369, 407, 440, 441, 462, 502, 604, 643, 727, 787], "ζ = 3/4*": [84, 101, 140, 176, 204, 224, 282, 336, 374, 413, 443, 450, 460, 498, 576, 644, 721, 791], "ζ = 1": [85, 96, 107, 175, 219, 230, 277, 329, 377, 411, 443, 453, 462, 496, 564, 645, 714, 792]}, "(0, 0, ζ)": {"ζ = 0": [0, 0, 0, 125, 184, 255, 286, 308, 397, 402, 438, 459, 504, 541, 632, 642, 711, 772], "ζ = 1/8*": [49, 58, 116, 144, 222, 258, 273, 297, 385, 396, 443, 471, 512, 535, 632, 644, 705, 763], "ζ = 1/4*": [94, 113, 189, 218, 247, 264, 268, 302, 353, 378, 454, 496, 521, 526, 629, 649, 687, 741], "ζ = 3/8*": [131, 161, 227, 235, 242, 269, 295, 311, 346, 371, 463, 506, 518, 543, 614, 656, 671, 714], "ζ = 1/2": [149, 186, 217, 219, 271, 284, 288, 312, 328, 394, 467, 500, 527, 573, 580, 659, 670, 699]}}, "density_of_states": {"bin_width_cm-1": 50, "percent_of_modes": [0, 2, 7, 9, 9, 11, 10, 5, 6, 10, 9, 4, 5, 5, 5, 3, 0]}, "mean_frequency_cm-1": 395, "mean_frequency_by_element_cm-1": {"Sc": 289, "Sb": 236, "O": 461}, "debye_temperature_of_the_mean_frequency_K": 757, "widest_gap_cm-1": 0, "zero_point_energy_meV_per_atom": 73.4, "vibrational_free_energy_meV_per_atom": {"50 K": 73, "100 K": 72, "200 K": 66, "298 K": 53, "600 K": -23, "1000 K": -178}, "vibrational_entropy_J_per_K_mol_atoms": {"50 K": 0.6, "100 K": 3.0, "200 K": 9.8, "298 K": 16.3, "600 K": 30.9, "1000 K": 42.9}, "isochoric_heat_capacity_J_per_K_mol_atoms": {"50 K": 1.6, "100 K": 6.1, "200 K": 13.8, "298 K": 18.2, "600 K": 22.8, "1000 K": 24.1}, "isochoric_specific_heat_at_298_K_J_per_g_K": 0.474, "mean_on_site_force_constant_N_per_m": {"Sc": 260, "Sb": 553, "O": 231}, "rms_displacement_along_one_axis_at_298_K_Å": {"Sc": 0.062, "Sb": 0.052, "O": 0.073}, "rms_displacement_along_one_axis_at_0_K_Å": {"Sc": 0.04, "Sb": 0.028, "O": 0.053}, "rms_displacement_by_axis_at_298_K_Å": {"Sc": {"a": 0.063, "b": 0.069, "c": 0.054}, "Sb": {"a": 0.048, "b": 0.061, "c": 0.045}, "O": {"a": 0.073, "b": 0.081, "c": 0.064}}}, "ground_state": {"method": "r²SCAN", "program": "dft", "energy_above_hull_meV_per_atom": 0, "magnetic_order": "none"}, "notes_on_the_results": {"notes": ["The zone's boundary is listed only where a wave doubles the cell. The softest mode there has 60% of its kinetic energy on Sb, 20% on Sc and 20% on O, and moves the atoms mostly along a.", "The spectrum has no gap wider than 6 cm⁻¹."]}, "run_times": {"this_property": ["r²SCAN single point, 9 runs (6 atoms, 432 k-points): 9 to 19 s each on 4 vCPUs (AMD EPYC), summing to 2.5 min.", "r²SCAN single point, 35 runs: from 9 s (12 atoms, 216 k-points) to 23 s (24 atoms, 108 k-points) on 16 vCPUs (AMD EPYC), summing to 8.0 min.", "r²SCAN DFPT permittivity and Born charges with their ground state (6 atoms, 192 k-points, further k-points of its own for the field's response): 22 s on 4 vCPUs (AMD EPYC).", "phonopy, phonon spectrum and thermal properties from given force constants (6 atoms): 3 s on 4 vCPUs (AMD EPYC).", "phonopy, phonon density of states from given force constants (6 atoms): 2 s on 4 vCPUs (AMD EPYC).", "phonopy, phonon dispersion from given force constants (6 atoms): 2 s on 4 vCPUs (AMD EPYC).", "Together these used 2.3 vCPU-hours."]}}